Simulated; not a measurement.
{"formula": "Mg2Ge", "space_group": "Fm-3m", "property": "point defect", "of": {"defect": "Al on Mg's site"}, "method": {"name": "r²SCAN supercell at one k-point, searched from several starting structures in PBEsol, corrected for its size, and set against HSE06's band edges", "program": "VASP 6.6.1, with our DFT code for the band edges and the permittivity, and pydefect 0.10.1 for the correction", "known_error": "Twenty donors' levels were 0.15 eV from measured ones on average, but the seven deeper than 0.1 eV were 0.4 off and the worst 1.4; formation energies were 0.5 eV off for Schottky and Frenkel pairs, nearly all in halides, and a like calculation of neutral oxygen vacancies was 0.8 eV off."}, "notes": ["Charges from +1 to −1 were calculated, in a supercell of 48 atoms whose images lie 11.0 Å apart. There, at one mean-value k-point, away from Γ, VASP relaxed eight defect structures with PBEsol, and then, with r²SCAN, the best at each charge that the defect held. A relaxation stops, often at its first step in the second functional, once it is predicted to gain under 4 meV more in the first or 8 meV in the second, and that gain is counted. One that runs out of steps may have up to 50 meV left. The size correction (after Kumagai and Oba) uses a static permittivity of 19.6.", "Aligned by the mean electrostatic potential, HSE06's valence-band top lies 0.14 eV below r²SCAN's, and its conduction-band bottom 0.05 eV below r²SCAN's, whose gap is 0.42 eV with the supercell's settings. Unless it is said below, a deep level stays put while those edges move, so its depth changes by that edge's shift.", "Only the nearest neighbours are listed, so longer bonds may be left out."], "caution": "Some of these results are doubtful; see the notes after them.", "values": {"host_band_gap_eV": 0.51, "stable_charges": [1, 0], "transition_levels": [{"charges": "+1/0", "above_valence_band_eV": 0.5, "below_conduction_band_eV": 0.01, "kind": "shallow donor"}], "formation_energy_with_fermi_level_at_valence_band_top_eV": {"+1": 0.04, "0": 0.54}, "formation_energy_with_fermi_level_in_mid_gap_eV": 0.29, "growth_for_these_energies": {"favours_the_defect": "most", "chemical_potentials_from_elements_at_0_K_eV": {"Al": 0.0, "Mg": -0.49}, "in_equilibrium_with": ["elemental Al", "solid MgAl₂Ge₂ from the Materials Project"]}}, "structure": {"cell": {"a": 6.367}, "sites": [["Mg", "8c", 0.25, 0.25, 0.25], ["Ge", "4a", 0, 0, 0]], "relaxed_in": "r²SCAN", "starting_structure": "a measured one from the Crystallography Open Database"}, "ground_state": {"method": "r²SCAN", "program": "our DFT code", "energy_above_hull_meV_per_atom": 0, "magnetic_order": "none"}, "notes_on_the_results": {"notes": ["The level (+1/0) is shallow: no deeper state of its electron was found by a search that began in PBEsol, and a hydrogen-like model with a calculated band mass of 0.26 free-electron masses binds it by under 0.01 eV.", "At a charge of +1, it has 4 Ge at 2.66 Å and 6 Mg at 3.20 Å, where Mg had 4 Ge at 2.76 Å and 6 Mg at 3.18 Å.", "At a charge of −1 the extra electrons spread widely from each of the search's usual starting structures that settled in PBEsol, whose conduction band lies too low. So four distorted starting structures were relaxed again at a k-point where that band lies 0.61 eV higher. None gave a settled structure with those electrons localised in the gap. A DX centre isn't ruled out.", "The remaining notes are on the crystal's structure and ground state.", "In r²SCAN, a gap as narrow as this crystal's is often half the real one, or less."]}, "run_times": {"this_property": ["Our DFT code, r²SCAN single point (3 atoms, 5×5×5 k-mesh): 3 s on 4 vCPUs (Intel Xeon).", "Our DFT code, HSE06 single point with band energies (3 atoms, 6×6×6 k-mesh, bands at 1 k-point): 9 s on 16 vCPUs (Intel Xeon).", "Our DFT code, r²SCAN single point with band energies (3 atoms, 7×7×7 k-mesh, bands at 4 k-points): 4 s on 4 vCPUs (Intel Xeon).", "Our DFT code, r²SCAN DFPT Γ-point phonons, permittivity and Born charges with their ground state (3 atoms, 6×6×6 k-mesh, 9×9×9 k-mesh for the density and further k-points of its own for the field's response): 27 s on 4 vCPUs (Intel Xeon).", "pydefect, finite-size charge corrections, 7 runs: 1 to 2 s each on 4 vCPUs (AMD EPYC), summing to 13 s.", "Its runs, timed or not, include those on the perfect crystal, and any on an element, but not those behind its hull of competing phases."]}}